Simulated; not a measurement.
{"formula": "ScZn2Ga3", "space_group": "Cmmm", "property": "Bader charges", "method": {"name": "r²SCAN, with Bader's analysis of the density", "program": "our DFT code", "known_error": "In our tests on over 100 crystals, our DFT code's and VASP's mean charges of an element differed by 0.01 e in the median, and by about 0.3 e at most, in perchlorates, where our DFT code's match a calculation with all the electrons."}, "notes": ["Sites are numbered by element in the order of the structure's list, and are given only where an element's atoms differ by 0.05 e or more.", "A Bader charge is not an oxidation state: in a salt it's usually smaller, and in an alloy it also counts how the atoms share the space.", "Our own script averages the atoms' charges, and gives any maximum of the density on a bond between two like atoms of a non-metal or metalloid to those atoms.", "Electrons between the atoms, as in an electride, count as an atom's unless the density has a maximum there."], "values": {"mean_charges_e": {"Sc": 1.41, "Zn": -0.11, "Ga": -0.4}, "charges_of_unlike_sites_e": {"Ga1": -0.5, "Ga2": -0.35}, "mean_basin_volumes_Å3": {"Sc": 11.3, "Zn": 15.5, "Ga": 18.4}}, "structure": {"cell": {"a": 4.002, "b": 12.244, "c": 3.983}, "sites": [["Sc", "2a", 0, 0, 0], ["Zn", "4i", 0, 0.3242, 0], ["Ga", "2c", 0.5, 0, 0.5], ["Ga", "4j", 0, 0.1704, 0.5]], "relaxed_in": "r²SCAN", "starting_structure": "a calculated one from the Alexandria database"}, "ground_state": {"method": "r²SCAN", "program": "our DFT code", "energy_above_hull_meV_per_atom": 60, "magnetic_order": "none"}, "run_times": {"this_property": ["Our DFT code, r²SCAN single point with Bader charges (6 atoms, 864 k-points): 24 s on 4 vCPUs (AMD EPYC)."]}}